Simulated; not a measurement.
{"formula": "Nb2Rh3Pd3", "space_group": "Pmmm", "property": "plasma frequency and Fermi velocity", "method": {"name": "r²SCAN", "program": "The DFT code and BoltzTraP2 26.3.1", "known_error": "In our tests on 28 metals, its plasma frequencies missed the measured ones by 13% in the median and were mostly too high, most of all in the magnets Fe and FeSn, at 1.7 and 2.6 times the measured."}, "notes": ["BoltzTraP2 interpolated the bands from 13800 irreducible k-points. The sums over the Fermi surface are at 300 K, without spin–orbit coupling. The plasma frequency is Drude's, unscreened. All electrons are taken to have one mean free path λ, which isn't calculated. Correlations that make electrons heavier are left out."], "structure": {"cell": {"a": 3.912, "b": 3.971, "c": 7.65}, "sites": [["Nb", "2q", 0, 0, 0.2441], ["Rh", "1b", 0.5, 0, 0], ["Rh", "1d", 0.5, 0, 0.5], ["Rh", "1e", 0, 0.5, 0], ["Pd", "1g", 0, 0.5, 0.5], ["Pd", "2t", 0.5, 0.5, 0.2488]], "relaxed_in": "r²SCAN", "starting_structure": "a calculated one from the Alexandria database"}, "values": {"plasma_frequency_eV": 3.67, "rms_fermi_velocity_1e5_m_per_s": 4.13, "resistivity_times_mean_free_path_1e-16_ohm_m2": 18.4, "lowest_plasma_frequency_eV": 3.33, "highest_plasma_frequency_eV": 3.99, "resistivity_times_mean_free_path_along_best_axis_1e-16_ohm_m2": 14.5, "resistivity_times_mean_free_path_along_worst_axis_1e-16_ohm_m2": 24.4}, "ground_state": {"method": "r²SCAN", "program": "dft", "energy_above_hull_meV_per_atom": 39, "magnetic_order": "none"}, "notes_on_the_results": {"notes": ["The plasma frequency is 3.99 eV along b, 3.65 along a and 3.33 along c, with a root mean square of 3.67. On their own k-mesh, these sums have 0.45 states per eV and atom at the Fermi level.", "The resistivity times λ is 14.5 × 10⁻¹⁶ Ω m² along b, 18.9 along a and 24.4 along c, with a harmonic mean of 18.4."]}, "run_times": {"this_property": ["r²SCAN single point with band energies (8 atoms, 392 k-points, bands at 117 k-points): 20 s on 4 vCPUs (AMD EPYC).", "r²SCAN single point with band energies, 27 runs (8 atoms, 392 k-points): from 11 s (bands at 300 k-points) to 22 s (bands at 1,062 k-points) on 16 vCPUs (AMD EPYC), summing to 7.3 min.", "BoltzTraP2, band interpolation and Boltzmann transport, 4 runs (8 atoms, 8 bands): from 5 s (117 irreducible k-points) to 28 s (1,872 irreducible k-points) on 4 vCPUs (AMD EPYC), summing to 49 s.", "BoltzTraP2, band interpolation and Boltzmann transport, 2 runs (8 atoms, 8 bands): 89 s (5,049 irreducible k-points) and 13 min (13,800 irreducible k-points) on 32 vCPUs.", "Together these used 9.6 vCPU-hours."]}}